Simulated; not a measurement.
{"formula": "Zr2Ti4Zn3N3", "space_group": "C2/c", "property": "electric field gradients and quadrupole couplings", "method": {"name": "r²SCAN", "program": "dft", "known_error": "In our tests on 74 crystals, none a known magnet or with a U, 83 quadrupole couplings lay typically 10% from the measured ones, but small ones can be far off, and in four salts with nearly degenerate d orbitals Fe's Mössbauer splittings were mostly 1.6 to 3 times too large."}, "notes": ["The gradients are for atoms at rest. Vzz is the tensor's principal value of largest size. A coupling is the size of eQVzz/h, for the isotope's tabulated quadrupole moment Q (Stone, IAEA, INDC(NDS)-0833, 2021). A site's number counts its element's sites in the structure's order.", "The gradients are those of the magnetic state, whose order, uneven filling of the orbitals or slight distortion can give a site a gradient or an asymmetry that the structure's symmetry forbids. Where it makes a site's atoms differ, the largest is given. An NQR line leaves out the hyperfine field of that order, which would split it."], "caution": "The crystal's structure or ground state is in some doubt; see the notes after the results.", "values": {"sites": {"Zr": {"Vzz_1e21_V_per_m2": 4.52, "asymmetry": 0.33, "isotope": "91Zr", "quadrupole_coupling_size_MHz": 19.2, "highest_NQR_line_MHz": 5.65}, "Ti1": {"Vzz_1e21_V_per_m2": 0.76, "asymmetry": 0.37, "isotope": "49Ti", "quadrupole_coupling_size_MHz": 4.51, "highest_NQR_line_MHz": 0.953}, "Ti2": {"Vzz_1e21_V_per_m2": 0.69, "asymmetry": 0.52, "isotope": "49Ti", "quadrupole_coupling_size_MHz": 4.12, "highest_NQR_line_MHz": 0.859}, "Zn1": {"Vzz_1e21_V_per_m2": -5.81, "asymmetry": 0.19, "isotope": "67Zn", "quadrupole_coupling_size_MHz": 17.2, "highest_NQR_line_MHz": 5.11}, "Zn2": {"Vzz_1e21_V_per_m2": -5.76, "asymmetry": 0.2, "isotope": "67Zn", "quadrupole_coupling_size_MHz": 17.0, "highest_NQR_line_MHz": 5.06}, "N1": {"Vzz_1e21_V_per_m2": 1.71, "asymmetry": 0.22, "Vzz_axis": "at 89° to its shortest bond (to Ti)", "isotope": "14N", "quadrupole_coupling_size_MHz": 0.848, "highest_NQR_line_MHz": 0.681}, "N2": {"Vzz_1e21_V_per_m2": -1.02, "asymmetry": 0.19, "Vzz_axis": "towards a neighbouring Ti", "isotope": "14N", "quadrupole_coupling_size_MHz": 0.504, "highest_NQR_line_MHz": 0.402}}}, "structure": {"cell": {"a": 9.171, "b": 5.29, "c": 13.723, "beta": 102.97}, "sites": [["Zr", "8f", 0.044, 0.0817, 0.8876], ["Ti", "8f", 0.1094, 0.4097, 0.0792], ["Ti", "8f", 0.2269, 0.4196, 0.4209], ["Zn", "4e", 0, 0.4357, 0.25], ["Zn", "8f", 0.2402, 0.1559, 0.2507], ["N", "4c", 0.25, 0.25, 0], ["N", "8f", 0.0835, 0.2506, 0.5001]], "relaxed_in": "r²SCAN", "starting_structure": "a calculated one from the Open Quantum Materials Database"}, "ground_state": {"method": "r²SCAN", "program": "dft", "energy_above_hull_meV_per_atom": 0, "magnetic_order": "ferromagnetic", "kind_of_order_is_decided_in_this_method": false}, "notes_on_the_results": {"notes": ["By Löwdin's projections, N1's p orbital along the axis of Vzz holds 1.39 electrons, and the two across it 1.43 each on average; N2's p orbital along the axis of Vzz holds 1.43 electrons, and the two across it 1.41 each on average. These counts move charge from anions to cations, so they compare only between sites with like neighbours, and to about 0.03 electron. In our tests an imbalance of under 0.2 electron followed the gradient poorly.", "At Zr, Ti1, Ti2, Zn1 and Zn2, a coarser mesh of k-points may change the gradient by up to a quarter, or by 0.04 × 10²¹ V/m² where it is small.", "The remaining notes are on the crystal's structure and ground state.", "The magnetic order is undecided, since a rougher run with opposed spins, which are slight within the atomic spheres, ended near or below parallel spins and wasn't followed up. DFT often gives a metal weak moments that the real one lacks, so this one's may not be real."]}, "run_times": {"this_property": ["r²SCAN single point with electric field gradients, 2 runs (24 atoms, spin-polarised): 94 s (288 k-points) and 3.1 min (576 k-points) on 16 vCPUs (AMD EPYC).", "r²SCAN single point (24 atoms, 288 k-points, spin-polarised): 2.0 min on 16 vCPUs (AMD EPYC).", "Together these used 1.8 vCPU-hours."]}}